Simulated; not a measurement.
{"formula": "HfOS", "space_group": "P4/nmm", "property": "elastic stiffness", "method": {"name": "r²SCAN, from the stresses under strains of about 1% with the atoms relaxed, at 0 K", "program": "dft", "known_error": "In our tests of r²SCAN on semiconductors and insulators without moments, the bulk modulus was typically 6% from the measured one (167 crystals), and the shear modulus 4%, mostly too high (57)."}, "notes": ["The constants are the independent ones, in Voigt's notation, with x along a and y in the plane of a and b.", "The first three moduli are a polycrystal's, as Hill's means of Reuss's and Voigt's bounds, and they give the sound speeds and the Debye temperature. The hydrostatic bulk modulus is a single crystal's, in the limit of zero pressure. The minimum conductivity is Cahill's estimate of what vibrations alone would carry in the same solid fully disordered, at high temperature, and isn't the crystal's.", "An elastically stable crystal can still have unstable vibrations.", "The values leave out spin–orbit coupling.", "The remaining notes are on the crystal's structure and ground state.", "The gap in r²SCAN is typically 20 to 30% too narrow, by our tests.", "With spin–orbit coupling a gap in r²SCAN is usually too narrow, so it needn't be nearer the real one than the gap without."], "structure": {"origin_choice": 2, "cell": {"a": 3.568, "c": 6.355}, "sites": [["Hf", "2c", 0.25, 0.25, 0.1962], ["O", "2a", 0.75, 0.25, 0], ["S", "2c", 0.25, 0.25, 0.6291]], "relaxed_in": "r²SCAN", "starting_structure": "a calculated one from the Materials Project"}, "values": {"bulk_modulus_GPa": 187, "shear_modulus_GPa": 98.3, "young_modulus_GPa": 251, "poisson_ratio": 0.28, "elastically_stable": true, "elastic_constants_GPa": {"C11": 311, "C12": 142, "C13": 123, "C33": 289, "C44": 103, "C66": 115}, "density_g_per_cm3": 9.3, "hydrostatic_bulk_modulus_GPa": 187, "bulk_modulus_bounds_GPa": [187, 187], "shear_modulus_bounds_GPa": [97.6, 98.9], "universal_anisotropy_index": 0.07, "bulk_over_shear_modulus": 1.9, "young_moduli_along_x_y_z_GPa": [227, 227, 222], "linear_compressibilities_along_x_y_z_per_TPa": [1.65, 1.65, 2.06], "longitudinal_sound_speed_km_per_s": 5.85, "transverse_sound_speed_km_per_s": 3.25, "mean_sound_speed_km_per_s": 3.62, "debye_temperature_K": 453, "minimum_lattice_thermal_conductivity_W_per_m_K": 1.2}, "ground_state": {"method": "r²SCAN", "program": "dft", "energy_above_hull_meV_per_atom": 56, "magnetic_order": "none"}, "notes_on_the_results": {"notes": ["The remaining notes are on the crystal's structure and ground state.", "The crystal lies 56 meV per atom above another structure of this formula, one from the Materials Project in space group P2_13."]}, "run_times": {"this_property": ["r²SCAN relaxation in a fixed cell for the elastic constants, 4 runs (6 atoms, 216 k-points, 4 steps): 30 to 35 s each on 4 vCPUs (Intel Xeon), summing to 2.1 min."]}}